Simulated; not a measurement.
{"formula": "ZrRu2", "space_group": "P6_3/mmc", "property": "orbital make-up of the electronic states", "method": {"name": "r²SCAN, with Löwdin's projections of the states", "program": "our DFT code", "known_error": "In our tests on 61 crystals, our DFT code and VASP agreed within 0.05 eV on a centre and 1 point on a share nine times in ten, but another choice of orbitals often changes a share by 10 to 60% of itself, and typically moves a centre by 0.1 eV, or by 0.3 for an early metal's d and 0.7 for a metal's p."}, "notes": ["Our DFT code projects the states on free atoms' orbitals, made orthogonal by Löwdin's method, and our own script averages over energy, so counts and shares are approximate.", "A shell's centre is the mean energy of the middle 80% of its filled states, over all its element's atoms, and its marks are the means around their 10% and 90% points. Its count includes its share of the bonds, so a formally empty shell has one too.", "Energies are from the Fermi level, and states are counted down to −12 eV, or −17 for Zr 4d. A shell may have gaps between its marks, so its centre is a mean and needn't be a level. Weight in a distant band can pull a mark far out, and the centre too.", "Densities of states are of both spins, and are converged to about 5%, except beside narrow peaks and in dips. Those at the Fermi level are averaged over about 0.1 eV, so beside a steep edge they take in its tail.", "The rest of the states lies in shells that aren't named, such as most elements' outer s, or in no orbital, as between the atoms. Most metals' empty p shells aren't projected on, so their neighbours' counts and shares take in part of that weight."], "caution": "The crystal's structure or ground state is in some doubt; see the notes after the results.", "structure": {"cell": {"a": 5.141, "c": 8.575}, "sites": [["Zr", "4f", "1/3", "2/3", 0.0677], ["Ru", "2a", 0, 0, 0], ["Ru", "6h", 0.8284, 0.6568, 0.25]], "relaxed_in": "r²SCAN", "starting_structure": "a measured one from the Crystallography Open Database"}, "values": {"filled_shells": {"Zr 4d": {"electrons_per_atom": 2.9, "centre_eV": -2.42, "lower_mark_eV": -4.6, "upper_mark_eV": -0.4}, "Ru 4d": {"electrons_per_atom": 7.2, "centre_eV": -2.92, "lower_mark_eV": -4.9, "upper_mark_eV": -0.6}}, "states_at_the_fermi_level_per_eV_per_atom": 0.96, "mean_states_per_eV_per_atom_in_ranges_from_the_fermi_level": {"−1.5 to 0 eV": 1.0, "−0.3 to 0 eV": 1.02, "0 to 0.3 eV": 0.99, "0 to 1.5 eV": 0.95}, "shares_at_the_fermi_level_percent": {"Ru 4d": 71, "Zr 4d": 22, "the rest": 7}, "states_at_the_fermi_level_per_eV_per_atom_of_its_element": {"Zr 4d": 0.63, "Ru 4d": 1.02}}, "ground_state": {"method": "r²SCAN", "program": "our DFT code", "energy_above_hull_meV_per_atom": 80, "magnetic_order": "none"}, "notes_on_the_results": {"notes": ["Within 1.5 eV of the Fermi level the density of states, per eV and atom and averaged over about 0.1 eV, is highest (1.61) at +0.90 eV. It stays above half of that from +0.63 to +1.23 eV. Within 1.5 eV of the Fermi level it is lowest (0.57) at +0.45 eV.", "The remaining notes are on the crystal's structure and ground state.", "Learned potentials relaxed some other structures of this formula and put them higher, and DFT didn't calculate them, so one may still be lower."]}, "run_times": {"this_property": ["Our DFT code, r²SCAN single point with density of states (12 atoms, 256 k-points, 1,800-point k-mesh for the density of states): 15 s on 16 vCPUs (AMD EPYC)."]}}